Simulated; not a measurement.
{"formula": "Fe3Pt12Cu", "space_group": "P4/mmm", "property": "Bader charges", "method": {"name": "r²SCAN, with Bader's analysis of the density", "program": "our DFT code", "known_error": "In our tests on over 100 crystals, our DFT code's and VASP's mean charges of an element differed by 0.01 e in the median, and by about 0.3 e at most, in perchlorates, where our DFT code's match a calculation with all the electrons."}, "notes": ["Sites are numbered by element in the order of the structure's list, and are given only where an element's atoms differ by 0.05 e or more.", "A Bader charge is not an oxidation state: in a salt it's usually smaller, and in an alloy it also counts how the atoms share the space.", "Our own script averages the atoms' charges, and gives any maximum of the density on a bond between two like atoms of a non-metal or metalloid to those atoms.", "Electrons between the atoms, as in an electride, count as an atom's unless the density has a maximum there.", "The values leave out spin–orbit coupling.", "The remaining notes are on the crystal's structure and ground state.", "r²SCAN puts the magnetic metals Cr, Fe and Co too low in energy beside many of their compounds, so one that has been made can seem unstable, most of all where that element is among its competing phases.", "r²SCAN can give a metal moments that are too large, or that the real one lacks, and can choose the wrong order."], "structure": {"cell": {"a": 3.887, "c": 15.483}, "sites": [["Fe", "1a", 0, 0, 0], ["Fe", "2g", 0, 0, 0.2545], ["Pt", "1c", 0.5, 0.5, 0], ["Pt", "1d", 0.5, 0.5, 0.5], ["Pt", "2h", 0.5, 0.5, 0.2499], ["Pt", "4i", 0, 0.5, 0.1253], ["Pt", "4i", 0, 0.5, 0.3747], ["Cu", "1b", 0, 0, 0.5]], "relaxed_in": "r²SCAN", "starting_structure": "a calculated one from the Alexandria database"}, "values": {"mean_charges_e": {"Fe": 1.06, "Pt": -0.3, "Cu": 0.48}, "charges_of_unlike_sites_e": {"Pt1": -0.35, "Pt2": -0.19, "Pt3": -0.33, "Pt4": -0.34, "Pt5": -0.27}, "mean_basin_volumes_Å3": {"Fe": 9.5, "Pt": 16.3, "Cu": 10.1}}, "ground_state": {"method": "r²SCAN", "program": "our DFT code", "energy_above_hull_meV_per_atom": 3, "magnetic_order": "ferromagnetic"}, "run_times": {"this_property": ["Our DFT code, r²SCAN single point with Bader charges (16 atoms, 1,152 k-points, spin-polarised): 2.9 min on 16 vCPUs (Intel Xeon)."]}}